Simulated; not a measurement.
{"formula": "SrCrCoP2", "space_group": "I-4m2", "property": "relaxed structure and formation energy", "method": {"name": "r²SCAN", "program": "dft", "known_error": "On magnetic metals in our tests, it missed measured formation enthalpies by 0.08 eV per atom and volumes by 2% on average. Its competing phases and elements may have used one too. Put on one zero, their energies agreed within 0.13 meV per atom in nine of ten, but about one magnetic run in fifty ended in another state."}, "notes": ["A learned potential took the relaxation's first steps, and DFT finished it. No distortion of lower symmetry was looked for, except any that an order of spins or orbitals brings, so the crystal may be unstable against one.", "The hull is built from a list of measured and predicted phases of these elements, in the same method. Most of those were relaxed by a learned potential and then loosely by DFT, which in a few left the potential's cell as it was.", "In our tests the cohesive energies of 22 transition metals missed by 0.4 eV per atom on average, and a compound carries its elements' errors in proportion.", "The states at the Fermi level are averaged over about 0.1 eV.", "Our list of phases has no other structure of this formula, so none was compared.", "r²SCAN puts the magnetic metals Cr, Fe and Co too low in energy beside many of their compounds, so one that has been made can seem unstable, most of all where that element is among its competing phases. In our tests, the formation energies of CoSb, Co₂P, Zr₂Co, HfCo₂, FeGe, FeSi and Cr₃Si lay about 0.1 to 0.2 eV per atom above measured ones, but those of Pt's alloys with Cr or Fe (CrPt₃, FePt, FePt₃ and Fe₃Pt) lay about as far below.", "r²SCAN can give a metal moments that are too large, or that the real one lacks, and can choose the wrong order."], "caution": "Some of these results are doubtful; see the notes after them.", "values": {"formation_energy_eV_per_atom": -0.834, "energy_above_hull_meV_per_atom": 0, "cohesive_energy_eV_per_atom": 4.19, "band_gap_eV": 0.0, "states_at_fermi_level_per_eV_per_atom": 0.42, "unenhanced_sommerfeld_coefficient_mJ_per_K2_per_mol_of_atoms": 0.99, "density_g_per_cm3": 4.9, "volume_Å3_per_atom": 17.64, "magnetic_order": "antiferromagnetic", "kind_of_order_is_decided_in_this_method": false, "net_moment_μB_per_formula_unit": 0.0, "dimensions_of_bonding": 3, "is_polar": false, "nearest_neighbours_Å": {"Co–P": 2.28, "Cr–P": 2.28, "Sr–P": 3.25}, "neighbours": {"Sr": "8 P at 3.25 Å [SrP₈ cube]", "Cr": "4 P at 2.28 Å and 4 Co at 2.74 Å [CrP₄ tetrahedron, angles 106 to 117°]", "Co": "4 P at 2.28 Å and 4 Cr at 2.74 Å [CoP₄ tetrahedron, angles 106 to 117°]", "P": "2 Cr at 2.28 Å, 2 Co at 2.28 Å and 4 Sr at 3.25 Å"}, "shortest_distances_of_other_pairs_Å": {"Sr–Cr": 3.52, "Sr–Co": 3.52, "Sr–Sr": 3.88, "Cr–Cr": 3.88, "Co–Co": 3.88}, "lowest_mixture_of_other_formulas": [{"formula": "CrCoP", "space_group": "Pnma", "share_of_atoms": 0.6, "formation_energy_eV_per_atom": -0.555, "structure_is_from": "the Materials Project"}, {"formula": "SrP", "space_group": "P-62m", "share_of_atoms": 0.4, "formation_energy_eV_per_atom": -1.251, "structure_is_from": "the Materials Project"}], "energy_above_that_mixture_meV_per_atom": 0}, "structure": {"cell": {"a": 3.877, "c": 11.736}, "sites": [["Sr", "2a", 0, 0, 0], ["Cr", "2c", 0, 0.5, 0.25], ["Co", "2d", 0, 0.5, 0.75], ["P", "4e", 0, 0, 0.352]], "relaxed_in": "r²SCAN", "before_relaxation": {"source": "a calculated one from the Alexandria database", "space_group": "I-4m2", "cell": {"a": 3.842, "c": 11.828}, "sites": [["Sr", "2a", 0, 0, 0], ["Cr", "2c", 0, 0.5, 0.25], ["Co", "2d", 0, 0.5, 0.75], ["P", "4e", 0, 0, 0.3519]]}}, "notes_on_the_results": {"notes": ["Through its 8 P, Sr shares faces with 4 Sr, edges with 4 Sr, 4 Cr and 4 Co, and corners with 8 Cr and 8 Co. Through its 4 P, Cr shares edges with 4 Sr and 4 Co, and corners with 8 Sr and 4 Cr (Cr–P–Cr 117°). Through its 4 P, Co shares edges with 4 Sr and 4 Cr, and corners with 8 Sr and 4 Co (Co–P–Co 117°).", "The formation energy is relative to fcc Sr (ferromagnetic in r²SCAN, unlike the real metal; the moments lower that metal by about 8 meV per Sr atom), antiferromagnetic bcc Cr, ferromagnetic fcc Co (lower in r²SCAN than its usual form) and black P (measured enthalpies usually start from red P or else from white P, which lies higher).", "The magnetic order is undecided, since the lowest states are too close to rank with confidence."]}, "run_times": {"relaxation_and_ground_state": ["The learned potential PET-OMat, first guess at the structure, which DFT may not use (5 atoms): 10 s on 4 vCPUs (AMD EPYC).", "r²SCAN single point, 2 runs (spin-polarised): 20 s (5 atoms, 100 k-points) and 73 s (10 atoms, 256 k-points, light settings) on 4 vCPUs (AMD EPYC).", "r²SCAN single point, 2 runs (spin-polarised, light settings): 98 s (10 atoms, 288 k-points) and 2.7 min (20 atoms, 128 k-points) on 16 vCPUs (AMD EPYC).", "r²SCAN relaxation (5 atoms, 512 k-points, spin-polarised, 6 steps): 31 s on 4 vCPUs (AMD EPYC).", "r²SCAN relaxation, 2 runs (10 atoms, spin-polarised): 11 s (486 k-points, 4 steps) and 15 s (200 k-points, 6 steps) on 16 vCPUs (AMD EPYC).", "r²SCAN single point, 9 runs: from 9 s (5 atoms, 512 k-points, light settings) to 31 s (10 atoms, 256 k-points, spin-polarised, light settings) on 4 vCPUs (AMD EPYC), summing to 3.0 min.", "r²SCAN single point, 3 runs (spin-polarised): from 17 s (20 atoms, 128 k-points, light settings) to 26 s (10 atoms, 640 k-points) on 16 vCPUs (AMD EPYC), summing to 69 s.", "r²SCAN single point with band energies (10 atoms, 486 k-points, bands at 126 k-points, spin-polarised): 30 s on 16 vCPUs (AMD EPYC).", "Together these used 2.1 vCPU-hours."]}}